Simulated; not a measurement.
{"formula": "KTc(PO4)2", "space_group": "R-3", "property": "band gap", "method": {"name": "HSE06, without phonons or spin–orbit coupling", "program": "dft", "known_error": "In our one test on a magnet of a 4d or 5d metal HSE06's gap was about 2 eV wider than the measured one, and in 44 magnetic insulators of 3d metals it missed by 0.7 eV on average."}, "notes": ["The least direct gap is taken within one spin.", "Coordinates of k are in the reciprocal axes of the conventional cell.", "The remaining notes are on the crystal's structure and ground state.", "Without a U, r²SCAN can turn an insulating oxide or halide with moments into a metal.", "r²SCAN can give a metal moments that are too large, or that the real one lacks, and can choose the wrong order."], "caution": "Some of these results are doubtful; see the notes after them.", "structure": {"cell": {"a": 4.8, "c": 25.12}, "sites": [["K", "3a", 0, 0, 0], ["Tc", "3b", 0, 0, 0.5], ["P", "6c", 0, 0, 0.2352], ["O", "6c", 0, 0, 0.2942], ["O", "18f", 0.0161, 0.3836, 0.8788]], "relaxed_in": "r²SCAN", "starting_structure": "a calculated one from the Alexandria database"}, "values": {"band_gap_eV": 1.14, "gap_type": "indirect", "valence_top_at": "zone-boundary point k = (0, 0.5, 1)", "conduction_bottom_at": "Γ", "least_direct_gap_eV": 1.69, "least_direct_gap_at": "zone-boundary point k = (0, 0.5, 1)"}, "ground_state": {"method": "r²SCAN", "program": "dft", "energy_above_hull_meV_per_atom": 38, "band_gap_eV": 0.0, "magnetic_order": "ferromagnetic", "kind_of_order_is_decided_in_this_method": false}, "notes_on_the_results": {"notes": ["Both edges belong to the majority spin.", "HSE06 can hold up moments and open a false gap in a compound of a 4d or 5d metal that is really a metal, as many ruthenates and molybdates are.", "The structure was relaxed as a metal's, since r²SCAN leaves it no gap.", "The remaining notes are on the crystal's structure and ground state.", "The magnetic order is undecided, since the lowest states are too close to rank with confidence.", "The Tc ions lie on a symmetry axis and, by a rough count from the net moment, may have their d level partly filled, and no run started from a Jahn–Teller distortion that alternates from ion to ion. So r²SCAN could have missed a gap that needs such a distortion, or an order of the orbitals or charges."]}, "run_times": {"this_property": ["HSE06 single point with band energies (12 atoms, 108 k-points, bands at 5 k-points, spin-polarised): 81 s on 16 vCPUs (Intel Xeon)."]}}